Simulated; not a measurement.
{"formula": "LiTa3O8", "space_group": "C2/c", "property": "point defect", "of": {"defect": "interstitial Ta"}, "method": {"name": "HSE06 supercell at one k-point, with the atoms held where r²SCAN left them after a search in PBEsol, and corrected for its size", "program": "VASP 6.6.1, with our DFT code for the band gap and the permittivities, and pydefect 0.10.1 for the correction"}, "notes": ["Charges from +5 to +1 were calculated, in a supercell of 96 atoms whose images lie 10.1 Å apart. There, at one mean-value k-point, away from Γ, VASP relaxed 14 defect structures with PBEsol, and then, with r²SCAN, the best at each charge that the defect held. A relaxation stops, often at its first step in the second functional, once it is predicted to gain under 4 meV more in the first or 8 meV in the second, and that gain is counted. One that runs out of steps may have up to 50 meV left. The size correction (after Kumagai and Oba) uses a static permittivity of 24 to 30 by axis.", "Only its likeliest places were calculated, so a lower one may have been missed. Only the nearest neighbours are listed, so longer bonds may be left out.", "In such a compound of Ta, HSE06's gap may be too wide as well as too narrow, and the levels' depths err with it.", "The remaining notes are on the crystal's structure and ground state.", "In a wide-gap oxide of Ti, V, Nb, Ta, Mo or W, the gap in r²SCAN is typically 0 to 15% below the measured edge of absorption, by our tests."], "caution": "Some of these results are doubtful; see the notes after them.", "structure": {"cell": {"a": 9.429, "b": 11.566, "c": 5.045, "beta": 90.94}, "sites": [["Li", "4e", 0, 0.1572, 0.25], ["Ta", "4e", 0, 0.6692, 0.25], ["Ta", "8f", 0.2406, 0.0868, 0.7463], ["O", "8f", 0.1166, 0.3219, 0.0754], ["O", "8f", 0.1167, 0.1969, 0.6048], ["O", "8f", 0.1325, 0.4365, 0.5817], ["O", "8f", 0.1461, 0.0491, 0.064]], "relaxed_in": "r²SCAN", "starting_structure": "a measured one from the Crystallography Open Database"}, "values": {"host_band_gap_eV": 4.94, "stable_charges": null, "transition_levels": [{"charges": "+5/+3", "above_valence_band_eV": 3.63, "below_conduction_band_eV": 1.31}, {"charges": "+3/+1", "above_valence_band_eV": null, "below_conduction_band_eV": null}, {"charges": "+1/0", "above_valence_band_eV": null, "below_conduction_band_eV": null}]}, "ground_state": {"method": "r²SCAN", "program": "our DFT code", "energy_above_hull_meV_per_atom": 0, "magnetic_order": "none"}, "notes_on_the_results": {"notes": ["VASP then ran HSE06 on four of the defect's structures and on the perfect cell, with the atoms held. Those are the states that were stable in r²SCAN or might become so, with any other spin that lay lowest in PBEsol but that neither of the two could hold, and the hybrid hasn't tested any other charge. The valence-band top is the perfect cell's highest level, moved by r²SCAN's step from its k-point to the true top, and the gap of 4.9 eV is HSE06's by our DFT code. These values leave out spin–orbit coupling, which narrows the ground state's gap by 0.03 eV.", "As the Fermi level rises through the gap, the defect's charge seems to go from +5 to +3, then +1, then 0. (+5/+3) lies 3.63 eV above the valence-band top and 1.31 eV below the conduction-band bottom. It takes more than one electron at once (negative U), and there the charge +4 lies 0.26 eV higher. (+3/+1) isn't settled: at a charge of +2, its electron might trap itself in so polar a crystal, and no distortion that would trap it was calculated. Whatever that state's energy, the charges +3 and +1 cross 4.59 eV above the valence-band top and 0.35 eV below the conduction-band bottom. The charge of +1 may not be stable at all, since the state at a charge of +2 may lie lower. (+1/0) isn't settled: at a charge of 0, its electron might trap itself in so polar a crystal, and no distortion that would trap it was calculated. It isn't known whether the defect can turn negative.", "Counting from the valence-band top, the study from r²SCAN's energies, in the same gap, has (+5/+3) at 3.54 eV; (+3/+2) not settled; (+2/+1) not settled; (+1/0) not settled. Not all of that study's levels are settled.", "At a charge of +3, it has 6 O at 2.04 Å. At a charge of +1, it has 6 O at 2.00 to 2.07 Å. At a charge of +5, it has 6 O at 1.85 to 2.18 Å, and one Ta atom has moved 2.0 Å away from it.", "At a charge of +1 a carrier has a wide orbital, which in so small a cell gains up to 0.12 eV too much by exchange with itself, so it may be bound that much less.", "Where Ta has a partly filled d or f shell, its levels are less sure, since its structures and spins come from semilocal functionals, and a hybrid too can misplace such a shell. At a charge of +5 the correction for the cell's size is 2.0 eV. It takes the charge as a point, and hasn't been tested here at so high a charge, so what rests on that state is less sure than usual.", "The remaining notes are on the crystal's structure and ground state.", "The crystal's relaxation moved far from the starting structure."], "on_the_method": {"known_error": "This sort of defect wasn't checked systematically, but donors' levels deeper than 0.1 eV were 0.3 eV from measured ones on average, and anion vacancies' 0.5 eV."}}, "run_times": {"this_property": ["Our DFT code, r²SCAN single point (24 atoms, 36 k-points): 11 s on 4 vCPUs (AMD EPYC).", "Our DFT code, HSE06 single point with band energies (24 atoms, 24 k-points, bands at 3 k-points): 90 s on 16 vCPUs (AMD EPYC).", "Our DFT code, r²SCAN single point with band energies (24 atoms, 90 k-points, bands at 4 k-points): 9 s on 16 vCPUs (AMD EPYC).", "Our DFT code, r²SCAN DFPT Γ-point phonons, permittivity and Born charges with their ground state (24 atoms, 36 k-points, further k-points of its own for the field's response): 46 s on 16 vCPUs (AMD EPYC).", "pydefect, finite-size charge corrections, 22 runs: 2 to 4 s each on 4 vCPUs, summing to 52 s.", "Its runs, timed or not, include those on the perfect crystal, and the semilocal search for the defect's structures."]}}